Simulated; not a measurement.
{"formula": "Li2Sc2NpS6", "space_group": "C2/m", "property": "Bader charges", "method": {"name": "r²SCAN, with Bader's analysis of the density", "program": "our DFT code", "known_error": "In our tests on over 100 crystals, our DFT code's and VASP's mean charges of an element differed by 0.01 e in the median, and by about 0.3 e at most, in perchlorates, where our DFT code's match a calculation with all the electrons."}, "notes": ["A Bader charge is not an oxidation state: in a salt it's usually smaller, and in an alloy it also counts how the atoms share the space.", "Our own script averages the atoms' charges, and gives any maximum of the density on a bond between two like atoms of a non-metal or metalloid to those atoms.", "The values leave out spin–orbit coupling.", "The remaining notes are on the crystal's structure and ground state.", "A partly filled 5f shell has several states in r²SCAN, and a calculation can end in one that is up to 0.1 eV per atom above the lowest, with another gap and another ranking of the magnetic orders.", "The ground state's moments on neptunium are the spins alone, without the orbital moments that spin–orbit coupling brings. The real moments on neptunium, and their order, may be quite different, or they may vanish.", "r²SCAN puts the filled 5f levels of neptunium too high and the empty ones too low, so the real gap may be much wider than r²SCAN's.", "With spin–orbit coupling a gap in r²SCAN is usually too narrow, so it needn't be nearer the real one than the gap without.", "r²SCAN can choose the wrong magnetic order, or give one to a crystal that really has none."], "values": {"mean_charges_e": {"Li": 0.91, "Sc": 1.88, "Np": 2.03, "S": -1.27}, "mean_basin_volumes_Å3": {"Li": 3.9, "Sc": 10.1, "Np": 18.5, "S": 30.3}}, "structure": {"cell": {"a": 6.55, "b": 11.402, "c": 6.499, "beta": 109.77}, "sites": [["Li", "4g", 0, 0.1714, 0], ["Sc", "4h", 0, 0.3342, 0.5], ["Np", "2c", 0, 0, 0.5], ["S", "4i", 0.2598, 0, 0.262], ["S", "8j", 0.2468, 0.1741, 0.7369]], "relaxed_in": "r²SCAN", "starting_structure": "a calculated one from the Alexandria database"}, "ground_state": {"method": "r²SCAN", "program": "our DFT code", "energy_above_hull_meV_per_atom": 36, "magnetic_order": "antiferromagnetic"}, "run_times": {"this_property": ["Our DFT code, r²SCAN single point with Bader charges (22 atoms, 96 k-points, spin-polarised): 86 s on 16 vCPUs (Intel Xeon)."]}}